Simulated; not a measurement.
{"formula": "KBr", "space_group": "Fm-3m", "property": "the elastic constants, and the bulk, shear and Young's moduli", "method": {"name": "small strains, starting from the crystal as relaxed in LDA", "program": "our DFT code", "run_in": "LDA", "as_run": ["Our DFT code strained the relaxed crystal, in LDA."], "in_general": "The cell is strained slightly along each independent direction, its atoms are relaxed, and the elastic constants are read from the stresses, in the ground state's own method and magnetic order. The moduli are Hill's means for a dense polycrystal at 0 K. They say how a perfect crystal gives at first, and nothing of when it yields or breaks. Our DFT code, VASP or ABINIT gives the forces and stresses, and our own scripts fit the constants to them. Outside our DFT code they also relax the atoms, and they correct VASP's stress for its cutoff."}, "notes": ["Our DFT code strained the relaxed crystal, in LDA."], "caution": "Some of these results are doubtful; see the notes after them.", "structure": {"cell": {"a": 6.373}, "sites": [["K", "4a", 0, 0, 0], ["Br", "4b", 0.5, 0.5, 0.5]], "relaxed_in": "LDA", "starting_structure": "a measured one from the Crystallography Open Database"}, "values": {"bulk_modulus_in_GPa": 20, "shear_modulus_in_GPa": 10, "Young's_modulus_in_GPa": 25}, "notes_on_the_results": {"notes": ["Elastic constants in GPa (atoms relaxed under strains of about 1%): C₁₁ = 50.3, C₁₂ = 5.3, C₄₄ = 5.1.", "A polycrystal, by Hill's mean: bulk modulus 20.3 GPa, shear modulus 9.7 GPa, Young's modulus 25.1 GPa, Poisson's ratio 0.29. The crystal is so anisotropic that the mean is only a rough guide, since Reuss's and Voigt's bounds put the shear modulus between 7.3 and 12.0 GPa."]}, "run_times": {"this_calculation": ["Our DFT code, LDA relaxation in a fixed cell for the elastic constants, 2 runs (2 atoms, 7×7×7 k-mesh, 1 step): 1 s each on 4 vCPUs (Intel Xeon)."]}}